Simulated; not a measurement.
{"formula": "CaInAl", "space_group": "P-6m2", "property": "orbital make-up of the electronic states", "method": {"name": "r²SCAN, with Löwdin's projections of the states", "program": "our DFT code", "known_error": "In our tests on 61 crystals, our DFT code and VASP agreed within 0.05 eV on a centre and 1 point on a share nine times in ten, but another choice of orbitals often changes a share by 10 to 60% of itself, and typically moves a centre by 0.1 eV, or by 0.3 for an early metal's d and 0.7 for a metal's p."}, "notes": ["Our DFT code projects the states on free atoms' orbitals, made orthogonal by Löwdin's method, and our own script averages over energy, so counts and shares are approximate.", "A shell's centre is the mean energy of the middle 80% of its filled states, over all its element's atoms, and its marks are the means around their 10% and 90% points. Its count includes its share of the bonds, so a formally empty shell has one too.", "Energies are from the Fermi level, and states are counted down to −17 eV. A shell may have gaps between its marks, so its centre is a mean and needn't be a level. Weight in a distant band can pull a mark far out, and the centre too.", "Densities of states are of both spins, and are converged to about 5%, except beside narrow peaks and in dips. Those at the Fermi level are averaged over about 0.1 eV, so beside a steep edge they take in its tail.", "The rest of the states lies in shells that aren't named, such as most elements' outer s, or in no orbital, as between the atoms. Most metals' empty p shells aren't projected on, so their neighbours' counts and shares take in part of that weight.", "The empty d shell of Ca is projected on for the shares, and not for the counts.", "The d shell of Ca is wide enough to take in part of the neighbours' states, so its weight at the Fermi level can be too high.", "These states are calculated without spin–orbit coupling, which would split In 5p."], "structure": {"cell": {"a": 4.746, "c": 3.803}, "sites": [["Ca", "1a", 0, 0, 0], ["In", "1d", "1/3", "2/3", 0.5], ["Al", "1f", "2/3", "1/3", 0.5]], "relaxed_in": "r²SCAN", "starting_structure": "a calculated one from the Alexandria database"}, "values": {"filled_shells": {"In 5s": {"electrons_per_atom": 1.2, "centre_eV": -6.29, "lower_mark_eV": -8.1, "upper_mark_eV": -2.7}, "In 5p": {"electrons_per_atom": 2.6, "centre_eV": -2.65, "lower_mark_eV": -6.0, "upper_mark_eV": -0.7}, "Al 3p": {"electrons_per_atom": 2.5, "centre_eV": -2.6, "lower_mark_eV": -6.5, "upper_mark_eV": -0.6}}, "states_at_the_fermi_level_per_eV_per_atom": 0.41, "mean_states_per_eV_per_atom_in_ranges_from_the_fermi_level": {"−1.5 to 0 eV": 0.38, "−0.3 to 0 eV": 0.41, "0 to 0.3 eV": 0.43, "0 to 1.5 eV": 0.42}, "shares_at_the_fermi_level_percent": {"Ca 3d": 37, "Al 3p": 27, "In 5p": 24, "In 5s": 3, "the rest": 9}, "states_at_the_fermi_level_per_eV_per_atom_of_its_element": {"Ca 3d": 0.45, "In 5s": 0.034, "In 5p": 0.3, "Al 3p": 0.33}}, "ground_state": {"method": "r²SCAN", "program": "our DFT code", "energy_above_hull_meV_per_atom": 89, "magnetic_order": "none"}, "notes_on_the_results": {"notes": ["Within 1.5 eV of the Fermi level the density of states, per eV and atom and averaged over about 0.1 eV, is highest (0.55) at the upper end of that range. Within 1.5 eV of the Fermi level it is lowest (0.30) at +1.25 eV."]}, "run_times": {"this_property": ["Our DFT code, r²SCAN single point with density of states, 2 runs (3 atoms, 9×9×9 k-mesh, 4,352-point k-mesh for the density of states): 29 s each on 4 vCPUs (Intel Xeon).", "Of these, the runs added for the analysis of the shells (methods run: r²SCAN) used 1.9 vCPU-minutes.", "Of these, the runs added for the analysis of the Fermi level (methods run: r²SCAN) used 1.9 vCPU-minutes.", "A calculation may also rest on runs that weren't added for it."]}}